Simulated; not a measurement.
{"step": "Al(Cp)* → Al* + (Cp)*", "abbreviations": {"Cp": "cyclopentadienyl, C5H5"}, "face": "Ni₂Al₃(10-11)", "about": "Part of a network of reactions for the thermal atomic layer deposition of Ni2Al3 on itself. The slab was cut from the crystal at rev-vdW-DF2's lattice (a = 4.023, c = 4.895 Å), and is 8.5 Å thick, with its lowest 56% of atoms held and Al outermost. In rev-vdW-DF2 it had the lowest surface energy of 27 endings of 9 low-index faces that aren't polar, each in its smallest cell, at chemical potentials midway between those of the film's equilibria with its two neighbouring solids. In rev-vdW-DF2's tests of this slab with Cl, CO and an adatom, a finer k-mesh than the energies' moved an energy of adsorption by up to 0.01 eV (0.9%), a wider cell (where the site was the same) by 0.01 eV (0.9%), and more held layers by 0.04 eV (2.9%), where the percentages are of those energies' mean size.", "method": "Plane-wave PAW DFT in our DFT code. rev-vdW-DF2 made the structures and vibrations, from starts that learned potentials proposed, and r²SCAN+rVV10, optB88-vdW and RPBE are single points on those structures. optB88-vdW is close kin to rev-vdW-DF2, so their agreement shows little, and RPBE has no dispersion, so it binds large fragments too weakly. A star marks what is adsorbed. Each fragment is alone in its cell on a clean face, where a film that grows is crowded and rough. Energies are electronic, with no zero-point energy unless they say so. The slab is Al60Ni30, with its lowest 50 atoms held, in a cell of 1.21 nm² by 25 Å, with a dipole correction. Its k-mesh is 2×2 shifted for structures and 3×3 for energies, which are extrapolated from a Gaussian smearing of 0.2 eV. Each energy had a search for lower electronic states. rev-vdW-DF2's also tested for a magnet, and the other methods have spin only where it found one. Wavenumbers are with the slab held still, so by the reduced mass the stretch of a bond to one of its atoms is too low, by up to about half where that atom is much the lighter. Reactants and products are each at their lowest found, and apart, from runs that aren't among those timed here. Free molecules and solids were relaxed in rev-vdW-DF2 too, in cells and meshes of their own, and each method has one cutoff for them and the slab. Atoms count as bonded within 1.22 times the sum of their covalent radii plus 0.1 Å, and hollows of different stacking aren't told apart.", "search": "The learned potential PET-MAD began 32 scans, and refined the lowest, which it also tried at 24 other places. Another learned potential climbed from 32 copies of the lowest tops. DFT tried 3 of the lowest paths, and a lower one may exist. Moves between sites and conformers are taken to be faster than the step. One calculator jumped between all these structures, which is the likely cause of any warning on its trajectory's energy.", "known_errors": ["Against 15 barriers of small molecules on Ru, Rh, Ir and NiAl, derived from measurements (three are those of functionals that match molecular beams, one of them RPBE), the mean absolute error was 0.41 eV (46% of the mean size) in rev-vdW-DF2, 0.50 (55%) in r²SCAN+rVV10, 0.35 (39%) in optB88-vdW and 0.16 (18%) in RPBE. On average rev-vdW-DF2 put the 7 from the gas 0.56 eV (77%) too low, the 5 splittings on the surface 0.29 eV (31%) too low and the 3 recombinations 0.28 eV (22%) too high. In rev-vdW-DF2, 29 differences between them of over 0.2 eV (0.87 on average) were 58% off, and 86% had the right sign. So rev-vdW-DF2 missed our pass mark (0.2 eV and 25%, with differences under 50% off and 85% right in sign). RPBE met it. Trends between faces are barely tested. No measured case had a halogen, a precursor or a large ligand, or was on Mo or a silicide.", "In all 26 whole reactions that were checked against tabulated enthalpies (of metal halides, carbonyls and RuO₄), all four methods put the way from the gaseous precursor to the film too far uphill, by a mean 1.6 to 1.9 eV a molecule (47% to 57% of the mean size). Their spread doesn't show this error, and how it's shared among the steps is unknown.", "A random 162 steps were searched again on PET-MAD alone, about three times as hard and from another seed. In rev-vdW-DF2 its top was over 0.1 eV lower (about 14% of a typical barrier) in 24, and that much higher in 11. Only 10 of the lower ones were converged saddles that lead to the products, and those were at most 0.5 eV lower.", "As a test of the program alone, VASP made r²SCAN+rVV10 single points on the same structures for 1099 steps of smaller fragments without spin. Its barriers differed from our DFT code's by a mean 0.004 eV (0.6% of their mean size), and by at most 0.03."], "outcome": "The top is a saddle that was converged on DFT's forces, with a negative curvature along its mode. DFT relaxations from its two sides gave the structures before and after it. Those could stop at 0.05 eV/Å, so either may be a shelf and no true minimum.", "top_above_the_reactants_eV": {"r²SCAN+rVV10": 0.27, "optB88-vdW": 0.22, "RPBE": 0.65}, "top_above_the_free_molecule_eV": {"r²SCAN+rVV10": -1.66, "optB88-vdW": -1.47, "RPBE": -0.68, "signs": "agree"}, "reaction_energy_eV": {"rev-vdW-DF2": -0.81, "r²SCAN+rVV10": -0.78, "optB88-vdW": -0.85, "RPBE": -0.25, "range": "0.60 eV, 89% of their mean size (0.07 eV without RPBE)", "signs": "agree"}, "rates": {"about": "By transition-state theory, at kT/h over the highest in free energy of the top and the two sides, with no tunnelling, diffusion or count of equivalent paths. Where two fragments meet, a constant is per site, and is to be multiplied by both coverages. The adsorbate's atoms vibrate harmonically on a rigid slab, with imaginary modes and those under 50 cm⁻¹ raised to that, which understates the entropy of what is loosely bound.", "°C": [200, 300, 400], "forward": {"rev-vdW-DF2_zero_point_change_to_the_top_eV": -0.06, "rev-vdW-DF2_prefactor_over_the_top_at_300_°C_per_s": "5.9e+11", "log10_rate_constant_per_s": {"rev-vdW-DF2": [9.8, 10.1, 10.4], "r²SCAN+rVV10": [9.4, 9.9, 10.2], "optB88-vdW": [10.0, 10.4, 10.6], "RPBE": [5.4, 6.5, 7.3], "range": [4.6, 3.9, 3.3], "range_without_RPBE": [0.6, 0.5, 0.4]}}, "backward": {"rev-vdW-DF2_zero_point_change_to_the_top_eV": 0.0, "rev-vdW-DF2_prefactor_over_the_top_at_300_°C_per_s": "5.1e+13", "log10_rate_constant_per_s": {"rev-vdW-DF2": [2.4, 4.5, 5.9], "r²SCAN+rVV10": [2.4, 4.4, 5.8], "optB88-vdW": [2.3, 4.3, 5.8], "RPBE": [4.0, 5.7, 7.0], "range": [1.7, 1.4, 1.2], "range_without_RPBE": [0.1, 0.2, 0.1]}}, "from_the_gas": {"about": "Of an ideal gas that is trapped at every collision, and then either leaves or takes this step, on 15 sites a nm².", "collisions_per_site_and_s_at_10_Pa": [8400.0, 7600.0, 7100.0], "log10_chance_per_collision": {"rev-vdW-DF2": [0.0, 0.0, 0.0], "r²SCAN+rVV10": [0.0, 0.0, 0.0], "optB88-vdW": [0.0, 0.0, 0.0], "RPBE": [0.0, 0.0, 0.0], "range": [0.0, 0.0, 0.0], "range_without_RPBE": [0.0, 0.0, 0.0]}}}, "in_rev-vdW-DF2": {"apart": {"Al(Cp)*": "Al to 4 Al", "Al*": "Al to 4 Al", "(Cp)*": "C to 1 Al (×3)"}, "along_the_path": {"before": {"eV_against_the_top_on_the_structures_mesh": -0.14, "parting_Al1–C10_Å": 2.08, "bonded": "Al to 4 Al"}, "top": {"eV_against_the_top_on_the_structures_mesh": 0.0, "parting_Al1–C10_Å": 2.46, "bonded": "Al to 4 Al; C to 1 Al"}, "after": {"eV_against_the_top_on_the_structures_mesh": -0.25, "parting_Al1–C10_Å": 3.32, "bonded": "Al to 4 Al; C to 1 Al (×2)"}}, "at_the_top": {"bonds_to_the_slab_Å": {"Al1–Al(s)": [2.61, 2.63, 2.65, 2.66], "C4–Al(s)": [2.27]}, "own_bonds_Å": {"C2–C4": 1.43, "C4–C6": 1.46, "C6–C8": 1.38, "Al1–C10": 2.46, "C2–C10": 1.42, "C8–C10": 1.44}, "bader_charge_e": -0.55, "bader_charges_e": {"Al1": 0.17, "C2": -0.07, "C4": -0.41, "C6": -0.11, "C8": -0.04, "C10": -0.28}, "work_function_eV": {"clean": 3.87, "with_it": 3.74}, "largest_move_of_a_slab_atom_Å": 0.42, "wavenumbers_cm-1": "60i 51 89 131 162 170 194 208 246 565 591 642 676 723 795 812 838 861 962 985 1030 1041 1088 1219 1311 1334 1386 1438 3004 3073 3089 3118 3129", "structure_Å": "Al1 0.00 0.00 1.85; C2 -0.80 -2.82 2.90; H3 -1.89 -2.73 2.95; C4 -0.10 -3.96 2.42; H5 -0.55 -4.96 2.50; C6 1.31 -3.72 2.70; H7 2.11 -4.45 2.57; C8 1.44 -2.47 3.29; H9 2.37 -2.00 3.59; C10 0.13 -1.89 3.42; H11 -0.13 -1.10 4.13; Al(s) 1.62 -0.96 -0.03; Al(s) -1.77 1.02 0.15; Al(s) 1.01 1.73 0.18; Al(s) -1.00 -1.52 -0.04; Al(s) -0.34 -4.38 0.20"}}, "notes": ["No barrier was sought between the gas and its adsorbed state."], "run_times": ["a search for a fragment's poses with the learned potential PET-MAD (101 atoms): 864 s on 16 vCPUs (Intel Xeon).", "a search for a step's saddles with the learned potential PET-MAD (101 atoms): 572 s on 16 vCPUs (AMD EPYC).", "rev-vdW-DF2 search for a saddle and its ends in our DFT code, with the learned potential PET-MAD choosing the steps, 2 runs (101 atoms): 451 to 772 s each on 16 vCPUs (AMD EPYC).", "rev-vdW-DF2 relaxation of a slab in our DFT code (90 atoms): 31 s on 16 vCPUs (AMD EPYC).", "rev-vdW-DF2 single point on a slab in our DFT code, with a search for lower electronic states, 3 runs (90 to 101 atoms): 43 to 650 s each on 16 vCPUs (AMD EPYC, Intel Xeon).", "r²SCAN+rVV10 single point on a slab in our DFT code, with a search for lower electronic states, 2 runs (90 to 101 atoms): 135 to 289 s each on 16 vCPUs (AMD EPYC, Intel Xeon).", "optB88-vdW single point on a slab in our DFT code, with a search for lower electronic states, 2 runs (90 to 101 atoms): 32 to 73 s each on 16 vCPUs (AMD EPYC).", "RPBE single point on a slab in our DFT code, with a search for lower electronic states, 2 runs (90 to 101 atoms): 31 to 42 s each on 16 vCPUs (AMD EPYC).", "searches for saddles and their ends with a learned potential, and not DFT (101 atoms): 30 s on one shared H100.", "rev-vdW-DF2 force constants of an adsorbate by finite differences in our DFT code, 2 runs (101 atoms): 441 to 644 s each on 16 vCPUs (AMD EPYC, Intel Xeon)."]}